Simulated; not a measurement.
{"formula": "Ca6ZrO8", "space_group": "Fm-3m", "property": "band gap under pressure", "method": {"name": "r²SCAN, from cells of slightly less and more volume with the shape and atoms relaxed, at 0 K", "program": "dft", "known_error": "In our tests of r²SCAN on nine mostly stiff crystals without moments, the gap's dE/d ln V was on average 1.0 eV from the measured one and its dE/dP 7 meV per GPa, though a soft crystal's error per GPa can be many times that."}, "notes": ["The remaining notes are on the crystal's structure and ground state.", "The gap in r²SCAN is typically 20 to 30% too narrow, by our tests."], "caution": "Some of these results are doubtful; see the notes after them.", "values": {"gap_slope_with_pressure_meV_per_GPa": 0.3, "gap_slope_with_log_volume_eV": -0.04, "least_direct_gap_slope_with_log_volume_eV": -0.04, "hydrostatic_bulk_modulus_GPa": 108}, "structure": {"cell": {"a": 9.542}, "sites": [["Ca", "24d", 0, 0.25, 0.25], ["Zr", "4a", 0, 0, 0], ["O", "8c", 0.25, 0.25, 0.25], ["O", "24e", 0.2214, 0, 0]], "relaxed_in": "r²SCAN", "starting_structure": "a calculated one, made by putting other elements into a structure from the Materials Project or the Crystallography Open Database and relaxing it with the learned potential PET-OMat"}, "ground_state": {"method": "r²SCAN", "program": "dft", "energy_above_hull_meV_per_atom": 16, "band_gap_eV": 4.63, "magnetic_order": "none"}, "notes_on_the_results": {"notes": ["With 2% less and more volume (steps of 0.02 in ln V), and the shape and atoms relaxed, the pressure changes by +2.26 and −2.07 GPa, which is a bulk modulus of 108 GPa.", "The r²SCAN gap changes by −1 meV when squeezed and by −2 meV when stretched, so dE/d ln V is −0.04 eV and dE/dP is 0.3 meV per GPa. The two sides differ, so that slope is rough.", "The gap stays direct, so the least direct gap has nearly the same slope.", "A slope of under 1 eV in the volume is within the method's error, so even its sign is unsure."]}, "run_times": {"this_property": ["r²SCAN relaxation in a fixed cell, 3 runs (15 atoms, 6×6×6 k-mesh): from 7 s to 10 s (both of those: 3 steps) on 16 vCPUs (AMD EPYC), summing to 26 s.", "r²SCAN single point with band energies, 3 runs (15 atoms, 4×4×4 k-mesh, bands at 22 k-points): 11 to 12 s each on 4 vCPUs (AMD EPYC), summing to 34 s.", "Together these used 9.2 vCPU-minutes."]}}